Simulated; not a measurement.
{"formula": "MgMn3F8", "space_group": "Pm-3m", "property": "band gap and magnetic moments under pressure", "method": {"name": "r²SCAN+U (U = 1.7 eV on Mn), from cells of slightly less and more volume with the shape and atoms relaxed, at 0 K", "program": "dft", "known_error": "In our tests of r²SCAN on nine mostly stiff crystals without moments, the gap's dE/d ln V was on average 1.0 eV from the measured one and its dE/dP 7 meV per GPa, though a soft crystal's error per GPa can be many times that, and those tests say nothing of a magnet's slopes."}, "notes": ["The remaining notes are on the crystal's structure and ground state.", "In our tests on five chlorides and bromides, the gap in r²SCAN with a U was up to 1.5 eV too narrow. We have tested no fluoride, whose gap may be several eV too narrow.", "r²SCAN+U can choose the wrong magnetic order, or give one to a crystal that really has none."], "caution": "Some of these results are doubtful; see the notes after them.", "values": {"gap_slope_with_pressure_meV_per_GPa": 8.9, "gap_slope_with_log_volume_eV": -1.04, "least_direct_gap_slope_with_log_volume_eV": -1.05, "log_moment_slope_with_log_volume": 0.04, "hydrostatic_bulk_modulus_GPa": 116}, "structure": {"cell": {"a": 5.117}, "sites": [["Mg", "1a", 0, 0, 0], ["Mn", "3c", 0, 0.5, 0.5], ["F", "8g", 0.2451, 0.2451, 0.2451]], "relaxed_in": "r²SCAN+U (U = 1.7 eV on Mn)", "starting_structure": "a calculated one from the Alexandria database"}, "ground_state": {"method": "r²SCAN+U", "program": "dft", "energy_above_hull_meV_per_atom": 68, "band_gap_eV": 4.31, "magnetic_order": "antiferromagnetic", "kind_of_order_is_decided_in_this_method": false}, "notes_on_the_results": {"notes": ["With 2% less and more volume (steps of 0.02 in ln V), and the shape and atoms relaxed, in the same magnetic order, the pressure changes by +2.43 and −2.22 GPa, which is a bulk modulus of 116 GPa.", "The r²SCAN+U gap changes by +21 meV when squeezed and by −20 meV when stretched, so dE/d ln V is −1.04 eV and dE/dP is 8.9 meV per GPa.", "The least direct gap changes by +22 meV when squeezed and by −20 meV when stretched, so its dE/d ln V is −1.05 eV and its dE/dP is 9.0 meV per GPa.", "The integral of the spin density's size, which is 1.23 μB per atom, changes by −0.09% when squeezed and by +0.09% when stretched, so d ln m/d ln V is 0.04.", "Its elastic constants didn't settle whether the structure is mechanically stable, and these results are for it with its symmetry kept.", "The remaining notes are on the crystal's structure and ground state.", "The magnetic order is undecided, since the lowest states are too close to rank with confidence.", "The gap depends on the order: in r²SCAN+U and on the same k-points, another state, with a net moment of 5.0 μB per formula unit, has a gap that is 0.19 eV narrower."]}, "run_times": {"this_property": ["r²SCAN+U relaxation in a fixed cell, 5 runs (24 atoms, 150 k-points, spin-polarised): from 18 s (1 step) to 35 s (3 steps) on 16 vCPUs (AMD EPYC), summing to 2.1 min.", "r²SCAN+U single point with band energies, 3 runs (24 atoms, 150 k-points, bands at 16 k-points, spin-polarised): 15 to 16 s each on 16 vCPUs (AMD EPYC), summing to 47 s.", "Together these used 46 vCPU-minutes."]}}